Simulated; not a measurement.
{"formula": "ScCoBC", "space_group": "P4/nmm", "property": "optical response and colour of a metal", "method": {"name": "r²SCAN", "program": "dft", "known_error": "In our tests on 21 metals, its reflectance near 633 nm missed the measured one by 4 percentage points in the median, but by 19 to 28 in copper, TiN and AuAl₂, and in an earlier test by 38 in VN."}, "notes": ["The spectrum is that of independent particles, without local fields or spin–orbit coupling. The free electrons' damping isn't calculated, but taken as 0.1 eV. The transitions between bands are smeared by 0.1 eV, and their lifetimes, which would smooth peaks and dips, are left out.", "A reflectance is a flat surface's at normal incidence, and the colour is that of its mirror reflection in daylight. They and ε are means over polarisations. The film is free-standing and has that mean ε, and the sunlight is AM1.5G. The sphere is far smaller than the wavelength, and a value for a range is a mean over photon energy.", "These are the figures of the magnetic order that is given, and can change much with that order. The plasma energy and colour can be far off if the moments are false.", "The lowest plasmon is taken as the first energy at which ε₁ rises through zero with an ε₂ under 2, or under 5 if that zero is sharp. The strongest peak of energy loss can lie far higher. Over 8 eV ε₁ often grazes zero, so the plasmon can be many eV wide, and another zero could have counted. Its energy hasn't been tested against measurement.", "The remaining notes are on the crystal's structure and ground state.", "r²SCAN puts the magnetic metals Cr, Fe and Co too low in energy beside many of their compounds, so one that has been made can seem unstable, most of all where that element is among its competing phases.", "r²SCAN can give a metal moments that are too large, or that the real one lacks, and can choose the wrong order."], "values": {"unscreened_plasma_energy_of_free_electrons_eV": 2.82, "least_unscreened_plasma_energy_over_polarisations_eV": 1.17, "polarisation_of_plasmon_and_onset": "across c", "lowest_plasmon_eV": 13.1, "interband_onset_eV": null, "reflectance_percent": {"450 nm": 44, "550 nm": 48, "633 nm": 51, "650 nm": 51}, "permittivity_at_633_nm": {"ε1": 0.68, "ε2": 19}, "interband_ε2": {"0.5 eV": 55, "0.75 eV": 27, "1 eV": 32, "1.25 eV": 23, "1.5 eV": 24, "2 eV": 18, "3 eV": 12, "5 eV": 7.3}, "colour_CIELAB": {"L*": 75, "a*": 0, "b*": 5, "C*": 5}, "sunlight_absorbed_by_an_opaque_piece_percent": 47, "daylight_through_a_10_nm_film_percent": 28, "width_of_hyperbolic_range_eV": 0.0, "absorption_of_a_small_sphere_in_water_um2_per_um3": {"400 to 700 nm": 17, "700 to 1350 nm": 6.2}, "mean_interband_ε2_from_800_to_2500_nm": 30}, "structure": {"origin_choice": 2, "cell": {"a": 3.333, "c": 7.71}, "sites": [["Sc", "2c", 0.25, 0.25, 0.3503], ["Co", "2a", 0.75, 0.25, 0], ["B", "2c", 0.25, 0.25, 0.8308], ["C", "2c", 0.25, 0.25, 0.6399]], "relaxed_in": "r²SCAN", "starting_structure": "a calculated one from the Alexandria database"}, "ground_state": {"method": "r²SCAN", "program": "dft", "energy_above_hull_meV_per_atom": 35, "magnetic_order": "antiferromagnetic"}, "notes_on_the_results": {"notes": ["The free electrons' plasma energy is 2.82 eV (3.4 across c and 1.2 along c). The plasmon is given for light polarised across c, where the crystal conducts best. That polarisation's ε₁ first rises through zero at 1.26 eV, but with an ε₂ of 18 that is too damped to count as a plasmon. The lowest zero that is sharp, or has little loss, is the plasmon at 13.10 eV.", "For light polarised across c, the ε₂ of the transitions between bands is already over 1 at 0.3 eV, the lowest energy that is looked at, so no onset is given. A clear window, in which it stays under 1 just above the plasmon, is looked for only where the plasmon lies under 5 eV.", "At 633 nm, by axis, ε is 1.3 + 15i across c and −0.48 + 27i along c. Depending on the polarisation, it reflects 47% across c and 59% along c, a contrast of 11 points by the unrounded values.", "The absorption of a small sphere of it in water has no strong, clear peak between 0.5 and 5 eV, but rises to 66 μm² per μm³ by 5 eV. The sphere's plasmon needs ε₁ near −3.5 and a small ε₂.", "From 1.95 eV to 4.33 eV, ε₁ is negative for one polarisation and positive for another, and that is the widest of several such stretches. But to count as hyperbolic it has to be larger in size than ε₂ in both, and no such range is 0.05 eV wide. Within that stretch it comes nearest at 3.60 eV, where ε is 3.1 + 8.0i across c and −3.2 + 8.6i along c."]}, "run_times": {"this_property": ["r²SCAN single point with independent-particle optics (16 atoms, 512 k-points, 128-point k-mesh for the optics, 169 bands, k·p interpolation between the k-points, spin-polarised): 89 s on 16 vCPUs (Intel Xeon)."]}}